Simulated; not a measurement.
{"series": "surface segregation, as the crystal changes (dopant: Sn; face: (001)-2×1; cover: H)", "what_changes": "the crystal", "about": "These values are gathered from the members' own records, and the series may have further members that aren't given here. A pair of members is compared in the methods that have both. The methods disagree on it if two put it in opposite orders, each by more than any stated margin, and it's otherwise too close to tell if one is within that margin. Signs are counted likewise. A percentage is null where the mean size is within the margin. Agreement between methods doesn't show that they're right.", "quantities": [{"quantity": "the segregation energy from a deep layer to the lowest site in the outermost layer of the atoms that it replaces, with any cover left in place, in eV", "methods_and_checks": ["Plane-wave PAW DFT on slabs in the DFT code, with no zero-point terms. The structures were relaxed with r²SCAN+rVV10, and any other method is a single point on those. This sort of step missed our check against measurements. Against 6 measured segregation enthalpies on Si(001) and Ge(001), r²SCAN+rVV10 was off by 0.29 eV on average (53% of their mean size), and too low in 4. On the same structures the error was 0.30 eV (53%) in HSE06-D3(BJ), 0.26 eV (47%) in rev-vdW-DF2, 0.28 eV (51%) in RPBE. Of 9 differences over 0.3 eV between those cases, r²SCAN+rVV10 had the right sign in 8, and was off by 0.39 eV (72%) on average. The references are all one laboratory's, from growth that may not have reached equilibrium, and no compound was checked. RPBE has no dispersion term, so can put a state that dispersion binds, as it does a large adsorbed molecule, far too high. The methods' agreement is therefore also counted without it. "], "members": [{"member": "Ge, in a cell of four dimers", "r²SCAN+rVV10": -0.07, "HSE06-D3(BJ)": -0.04, "rev-vdW-DF2": -0.09, "RPBE": -0.1}, {"member": "diamond", "note": "Its own record lists a doubt.", "r²SCAN+rVV10": -9.77, "HSE06-D3(BJ)": -9.34, "rev-vdW-DF2": -9.61, "RPBE": -9.62, "ωB97M-V": -9.64}], "agreement": {"margin": 0.03, "all methods but RPBE": {"on_each_member's_sign": {"agree": 2, "disagree": 0}, "on_each_pair's_order": {"agree": 1, "disagree": 0}}, "all methods": {"on_each_member's_sign": {"agree": 2, "disagree": 0}, "on_each_pair's_order": {"agree": 1, "disagree": 0}}, "HSE06-D3(BJ) against r²SCAN+rVV10": {"on_each_member's_sign": {"agree": 2, "disagree": 0}, "on_each_pair's_order": {"agree": 1, "disagree": 0}, "mean_difference": 0.23, "mean_absolute_difference_as_percent_of_the_mean_size": 4.7, "mean_absolute_difference_in_changes_between_members_as_percent_of_their_mean_size": 4.1}, "rev-vdW-DF2 against r²SCAN+rVV10": {"on_each_member's_sign": {"agree": 2, "disagree": 0}, "on_each_pair's_order": {"agree": 1, "disagree": 0}, "mean_difference": 0.07, "mean_absolute_difference_as_percent_of_the_mean_size": 1.8, "mean_absolute_difference_in_changes_between_members_as_percent_of_their_mean_size": 1.9}, "RPBE against r²SCAN+rVV10": {"on_each_member's_sign": {"agree": 2, "disagree": 0}, "on_each_pair's_order": {"agree": 1, "disagree": 0}, "mean_difference": 0.06, "mean_absolute_difference_as_percent_of_the_mean_size": 1.8, "mean_absolute_difference_in_changes_between_members_as_percent_of_their_mean_size": 1.9}}}, {"quantity": "the segregation energy from a deep layer to the lowest site in the second outermost layer of the atoms that it replaces, with any cover left in place, in eV", "methods_and_checks": ["Plane-wave PAW DFT on slabs in the DFT code, with no zero-point terms. The structures were relaxed with r²SCAN+rVV10, and any other method is a single point on those. This sort of step missed our check against measurements. Against 6 measured segregation enthalpies on Si(001) and Ge(001), r²SCAN+rVV10 was off by 0.29 eV on average (53% of their mean size), and too low in 4. On the same structures the error was 0.30 eV (53%) in HSE06-D3(BJ), 0.26 eV (47%) in rev-vdW-DF2, 0.28 eV (51%) in RPBE. Of 9 differences over 0.3 eV between those cases, r²SCAN+rVV10 had the right sign in 8, and was off by 0.39 eV (72%) on average. The references are all one laboratory's, from growth that may not have reached equilibrium, and no compound was checked. RPBE has no dispersion term, so can put a state that dispersion binds, as it does a large adsorbed molecule, far too high. The methods' agreement is therefore also counted without it. "], "members": [{"member": "Ge, in a cell of four dimers", "r²SCAN+rVV10": -0.11, "HSE06-D3(BJ)": -0.09, "rev-vdW-DF2": -0.1, "RPBE": -0.08}, {"member": "diamond", "note": "Its own record lists a doubt.", "r²SCAN+rVV10": -6.64, "HSE06-D3(BJ)": -6.28, "rev-vdW-DF2": -6.48, "RPBE": -6.39, "ωB97M-V": -6.41}], "agreement": {"margin": 0.03, "all methods but RPBE": {"on_each_member's_sign": {"agree": 2, "disagree": 0}, "on_each_pair's_order": {"agree": 1, "disagree": 0}}, "all methods": {"on_each_member's_sign": {"agree": 2, "disagree": 0}, "on_each_pair's_order": {"agree": 1, "disagree": 0}}, "HSE06-D3(BJ) against r²SCAN+rVV10": {"on_each_member's_sign": {"agree": 2, "disagree": 0}, "on_each_pair's_order": {"agree": 1, "disagree": 0}, "mean_difference": 0.19, "mean_absolute_difference_as_percent_of_the_mean_size": 5.6, "mean_absolute_difference_in_changes_between_members_as_percent_of_their_mean_size": 5.2}, "rev-vdW-DF2 against r²SCAN+rVV10": {"on_each_member's_sign": {"agree": 2, "disagree": 0}, "on_each_pair's_order": {"agree": 1, "disagree": 0}, "mean_difference": 0.085, "mean_absolute_difference_as_percent_of_the_mean_size": 2.5, "mean_absolute_difference_in_changes_between_members_as_percent_of_their_mean_size": 2.3}, "RPBE against r²SCAN+rVV10": {"on_each_member's_sign": {"agree": 2, "disagree": 0}, "on_each_pair's_order": {"agree": 1, "disagree": 0}, "mean_difference": 0.14, "mean_absolute_difference_as_percent_of_the_mean_size": 4.1, "mean_absolute_difference_in_changes_between_members_as_percent_of_their_mean_size": 3.4}}}]}